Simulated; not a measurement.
{"formula": "KNa2CrO4", "space_group": "I222", "property": "orbital make-up of the electronic states", "method": {"name": "r²SCAN+U (U = 1 eV on Cr), with Löwdin's projections of the states", "program": "our DFT code", "known_error": "In our tests on eleven compounds of Cr to Ni, VASP's U, which acts on other orbitals than our DFT code's, gave the d states 1 to 9 points more of the valence edge, in one made the lowest empty state another band's, and moved the d states' centre up by up to 0.4 eV and the anion's p down by up to 0.6 in the five where those were compared, while another choice of orbitals often changes a share by 10 to 60% of itself."}, "notes": ["Our DFT code projects the states on free atoms' orbitals, made orthogonal by Löwdin's method, and our own script averages over energy, so counts and shares are approximate.", "A shell's centre is the mean energy of the middle 80% of its filled states, over all its element's atoms, and its marks are the means around their 10% and 90% points. Its count includes its share of the bonds, so a formally empty shell has one too.", "What a shell has below the lowest energy that is counted, as in the 2s bands of N, O and F, is left out, so its count can be short.", "Energies are from the valence-band top, and states are counted down to −12 eV, or −17 for K 3p. A shell may have gaps between its marks, so its centre is a mean and needn't be a level. Weight in a distant band can pull a mark far out, and the centre too.", "The U lowers the filled states of the shell that it acts on and raises the empty ones, so these figures depend on its size.", "The shares of the highest filled and the lowest empty state are means over any states that are degenerate with them. Those within 0.3 eV can differ, since a flatter band nearby can outweigh that state.", "The rest of the states lies in shells that aren't named, such as most elements' outer s, or in no orbital, as between the atoms. Most metals' empty p shells aren't projected on, so their neighbours' counts and shares take in part of that weight.", "The remaining notes are on the crystal's structure and ground state.", "r²SCAN+U can choose the wrong magnetic order, or give one to a crystal that really has none.", "With a U, an order of the d orbitals can distort a crystal far more than it really does."], "caution": "The crystal's structure or ground state is in some doubt; see the notes after the results.", "values": {"filled_shells": {"K 3p": {"electrons_per_atom": 6.0, "centre_eV": -13.89, "lower_mark_eV": -13.9, "upper_mark_eV": -13.8}, "Cr 3d": {"electrons_per_atom": 3.9, "centre_eV": -4.98, "lower_mark_eV": -5.6, "upper_mark_eV": -1.7}, "O 2p": {"electrons_per_atom": 5.0, "centre_eV": -3.85, "lower_mark_eV": -5.3, "upper_mark_eV": -2.5}}, "shares_within_0.3_eV_of_the_valence_band_top_percent": {"O 2p": 47, "Cr 3d": 46, "the rest": 8}, "shares_within_0.3_eV_of_the_conduction_band_bottom_percent": {"Cr 3d": 56, "O 2p": 35, "the rest": 9}, "shares_of_the_highest_filled_state_percent": {"O 2p": 50, "Cr 3d": 46, "the rest": 5}, "shares_of_the_lowest_empty_state_percent": {"Cr 3d": 56, "O 2p": 29, "the rest": 15}}, "structure": {"cell": {"a": 5.728, "b": 5.742, "c": 7.183}, "sites": [["K", "2a", 0, 0, 0], ["Na", "4j", 0, 0.5, 0.2462], ["Cr", "2c", 0, 0, 0.5], ["O", "8k", 0.1726, 0.1768, 0.368]], "relaxed_in": "r²SCAN+U (U = 1 eV on Cr)", "starting_structure": "a calculated one from the Alexandria database"}, "ground_state": {"method": "r²SCAN+U", "program": "our DFT code", "energy_above_hull_meV_per_atom": 2, "magnetic_order": "antiferromagnetic"}, "notes_on_the_results": {"notes": ["The highest energy at which K 3p holds most of the states is −13.80 eV, and the next band begins 8.00 eV above that.", "The remaining notes are on the crystal's structure and ground state.", "The crystal's structure is within 0.1 Å of space group I-42m.", "The crystal's relaxation began in space group I-42m with 8 atoms in the primitive cell, and didn't keep that symmetry.", "The electrons with a U may settle in several states, and this is the lowest that a search found in this cell.", "In our tests on oxides of tetravalent or pentavalent Cr, so narrow a gap in r²SCAN with a U was typically a quarter of HSE06's. So it may be several times too narrow, though the only one that we could set against measurement was too wide."]}, "run_times": {"this_property": ["Our DFT code, r²SCAN+U single point with density of states (16 atoms, 100 k-points, 800-point k-mesh for the density of states, spin-polarised): 2.1 min on 16 vCPUs (Intel Xeon)."]}}